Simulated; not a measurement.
{"formula": "Pd2CuAg", "space_group": "R-3m", "property": "relaxed structure and formation energy", "method": {"name": "r²SCAN", "program": "dft", "known_error": "On alloys and other crystals with few anions or none in our tests, it missed measured formation enthalpies by 0.05 eV per atom and volumes by 1.5% on average. Its competing phases and elements may have used any of our builds. Put on one zero, their energies agreed within 0.13 meV per atom in nine of ten, but about one magnetic run in fifty ended in another state."}, "notes": ["A learned potential took the relaxation's first steps, and DFT finished it. No distortion of lower symmetry was looked for, except any that an order of spins or orbitals brings, so the crystal may be unstable against one.", "The hull is built from a list of measured and predicted phases of these elements, in the same method. Most of those were relaxed by a learned potential and then loosely by DFT, which in a few left the potential's cell as it was.", "In our tests the cohesive energies of 22 transition metals missed by 0.4 eV per atom on average, and a compound carries its elements' errors in proportion.", "The states at the Fermi level are averaged over about 0.1 eV.", "The formation energy is relative to fcc Pd (ferromagnetic in r²SCAN, unlike the real metal; the moments lower that metal by about 10 meV per Pd atom), fcc Cu and fcc Ag.", "Our list of phases has no other structure of this formula, so none was compared."], "structure": {"cell": {"a": 2.775, "c": 26.405}, "sites": [["Pd", "6c", 0, 0, 0.2556], ["Cu", "3a", 0, 0, 0], ["Ag", "3b", 0, 0, 0.5]], "relaxed_in": "r²SCAN", "before_relaxation": {"source": "a calculated one from the Alexandria database", "space_group": "R-3m", "cell": {"a": 2.808, "c": 26.817}, "sites": [["Pd", "6c", 0, 0, 0.2555], ["Cu", "3a", 0, 0, 0], ["Ag", "3b", 0, 0, 0.5]]}}, "values": {"formation_energy_eV_per_atom": -0.073, "energy_above_hull_meV_per_atom": 27, "cohesive_energy_eV_per_atom": 3.81, "band_gap_eV": 0.0, "states_at_fermi_level_per_eV_per_atom": 0.47, "unenhanced_sommerfeld_coefficient_mJ_per_K2_per_mol_of_atoms": 1.1, "density_g_per_cm3": 10.87, "volume_Å3_per_atom": 14.68, "magnetic_order": "none", "dimensions_of_bonding": 3, "is_polar": false, "nearest_neighbours_Å": {"Pd–Cu": 2.6, "Ag–Ag": 2.78}, "neighbours": {"Pd": "3 Cu at 2.60 Å, 6 Pd at 2.78 Å and 3 Ag at 2.84 Å [cuboctahedron]", "Cu": "6 Pd at 2.60 Å and 6 Cu at 2.78 Å [cuboctahedron]", "Ag": "6 Ag at 2.78 Å and 6 Pd at 2.84 Å [cuboctahedron]"}, "lowest_mixture_of_other_formulas": [{"formula": "PdAg", "space_group": "R-3m", "share_of_atoms": 0.5, "formation_energy_eV_per_atom": -0.076, "structure_is_from": "the Materials Project"}, {"formula": "PdCu", "space_group": "Pm-3m", "share_of_atoms": 0.5, "formation_energy_eV_per_atom": -0.124, "structure_is_from": "the Materials Project"}], "energy_above_that_mixture_meV_per_atom": 27}, "notes_on_the_results": {"notes": ["No lower state came from starting with parallel spins."]}, "run_times": {"relaxation_and_ground_state": ["The learned potential PET-MAD, first guess at the structure, which DFT may not use (4 atoms): 10 s on 4 vCPUs (AMD EPYC).", "r²SCAN single point, 4 runs (4 atoms): from 6 s (675 k-points, light settings) to 7 s (675 k-points, spin-polarised, light settings) on 4 vCPUs (AMD EPYC), summing to 26 s.", "r²SCAN relaxation (4 atoms, 784 k-points, 6 steps): 14 s on 4 vCPUs (AMD EPYC).", "r²SCAN relaxation (4 atoms, 3,456 k-points, 5 steps): 14 s on 16 vCPUs (AMD EPYC).", "r²SCAN single point with band energies (4 atoms, 784 k-points, bands at 338 k-points): 12 s on 4 vCPUs (AMD EPYC).", "Together these used 7.9 vCPU-minutes."]}}